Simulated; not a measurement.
{"formula": "LiTl(SeO4)2", "space_group": "C2/m", "property": "band gap", "method": {"name": "HSE06, without phonons or spin–orbit coupling, but for the values that name the coupling", "program": "dft", "known_error": "In our tests on 150 semiconductors to which it gave 1 to 4 eV, HSE06 missed the measured gap by 0.3 eV on average, and was up to about 1 eV too narrow in ionic ones."}, "notes": ["The change that spin–orbit coupling makes to the gap is from HSE06 made self-consistent with it.", "Coordinates of k are in the reciprocal axes of the conventional cell."], "structure": {"cell": {"a": 8.347, "b": 5.599, "c": 6.838, "beta": 91.46}, "sites": [["Li", "2a", 0, 0, 0], ["Tl", "2c", 0, 0, 0.5], ["Se", "4i", 0.3522, 0, 0.244], ["O", "4i", 0.2343, 0, 0.0556], ["O", "4i", 0.2633, 0, 0.4592], ["O", "8j", 0.0289, 0.2601, 0.7557]], "relaxed_in": "r²SCAN", "starting_structure": "a calculated one, made by putting other elements into a structure from the Materials Project or the Crystallography Open Database and relaxing it with the learned potential PET-OMat"}, "values": {"band_gap_eV": 3.17, "gap_type": "indirect", "valence_top_at": "zone-boundary point k = (1, 0, 0)", "conduction_bottom_at": "Γ", "least_direct_gap_eV": 3.24, "least_direct_gap_at": "Γ", "band_gap_with_spin_orbit_eV": 3.18, "least_direct_gap_with_spin_orbit_eV": 3.25}, "ground_state": {"method": "r²SCAN", "program": "dft", "energy_above_hull_meV_per_atom": 0, "band_gap_eV": 2.05, "band_gap_with_spin_orbit_eV": 2.06, "magnetic_order": "none"}, "run_times": {"this_property": ["HSE06 single point with band energies, 2 runs (12 atoms): 6 s (30 k-points, bands at 1 k-point) and 30 s (75 k-points, bands at 5 k-points) on 16 vCPUs.", "HSE06+SOC single point with band energies (12 atoms, 30 k-points, bands at 1 k-point): 2.5 min on 16 vCPUs (Intel Xeon).", "Together these used 49 vCPU-minutes."]}}